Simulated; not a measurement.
{"formula": "CdZn4Te4Se", "space_group": "Imm2", "property": "quasiparticle band gap", "method": {"name": "G₀W₀ from r²SCAN, without phonons or spin–orbit coupling, but for the values that name the coupling", "program": "dft", "known_error": "In our tests on 16 semiconductors with heavy atoms, none an oxide, G₀W₀ from r²SCAN missed the measured band gap by 0.2 eV on average without spin–orbit coupling, and by 0.13 with it."}, "notes": ["For the gap with spin–orbit coupling, each band edge is moved as the coupling moves it in r²SCAN.", "The DFT code gives the quasiparticle levels, and our own scripts extrapolate them in plane waves and k-points and interpolate them onto a denser mesh of k-points."], "structure": {"cell": {"a": 4.304, "b": 21.417, "c": 6.097}, "sites": [["Cd", "2a", 0, 0, 0], ["Zn", "4d", 0, 0.2029, 0.0334], ["Zn", "4d", 0, 0.4032, 0.0313], ["Te", "4d", 0, 0.1029, 0.2845], ["Te", "4d", 0, 0.3027, 0.2844], ["Se", "2b", 0, 0.5, 0.2459]], "relaxed_in": "r²SCAN+rVV10", "starting_structure": "a calculated one, made by putting other elements into a structure from the Materials Project or the Crystallography Open Database and relaxing it with the learned potential PET-OMat"}, "values": {"band_gap_eV": 2.25, "gap_type": "direct", "valence_top_at": "Γ", "conduction_bottom_at": "Γ", "least_direct_gap_eV": 2.25, "numerical_error_eV": 0.06, "quasiparticle_weight_at_valence_top": 0.78, "quasiparticle_weight_at_conduction_bottom": 0.8, "gap_between_the_same_states_in_r²SCAN_eV": 1.59, "gap_between_the_same_states_with_bare_exchange_eV": 7.6, "band_gap_with_spin_orbit_eV": 2.02, "least_direct_gap_with_spin_orbit_eV": 2.02}, "ground_state": {"method": "r²SCAN+rVV10", "program": "dft", "energy_above_hull_meV_per_atom": 13, "band_gap_eV": 1.56, "band_gap_with_spin_orbit_eV": 1.33, "magnetic_order": "none"}, "notes_on_the_results": {"notes": ["G₀W₀ starts from r²SCAN without rVV10, whose gap on this structure is 1.59 eV.", "On 25 k-points, with the screening and the empty bands cut off at 100 eV, G₀W₀'s gap is an unconverged 2.25 eV. Extrapolating the mesh, from 15 and 25 points, changes that by +0.03 eV. Extrapolating the basis, by runs with harder PAW files and cutoffs of up to 260 eV on a coarser mesh, and by a remainder that is fitted to higher cutoffs in small cells, changes it by −0.03 eV. The numerical error is about ±0.06 eV, mostly from the basis."]}, "run_times": {"this_property": ["G₀W₀@r²SCAN quasiparticle energies with their ground state, 3 runs (10 atoms): from 20 s (2×2×2 k-mesh, 712 bands, 100 eV screening cutoff) to 70 s (15 k-points, 712 bands, 100 eV screening cutoff) on 4 vCPUs (AMD EPYC), summing to 2.2 min.", "G₀W₀@r²SCAN quasiparticle energies with their ground state, 2 runs (10 atoms): 23 s (2×2×2 k-mesh, 1,442 bands, 165 eV screening cutoff) and 26 s (25 k-points, 712 bands, 100 eV screening cutoff) on 16 vCPUs (AMD EPYC).", "G₀W₀@r²SCAN quasiparticle energies with their ground state (10 atoms, 2×2×2 k-mesh, 2,765 bands, 260 eV screening cutoff): 2.1 min on 60 vCPUs (AMD EPYC).", "r²SCAN+rVV10 single point with band energies (10 atoms, 36 k-points, bands at 9 k-points): 10 s on 4 vCPUs (AMD EPYC 9R45).", "r²SCAN single point, 2 runs (10 atoms): 8 s (36 k-points) and 19 s (200 k-points) on 4 vCPUs (AMD EPYC 9R45).", "r²SCAN single point with band energies, 2 runs (10 atoms, 36 k-points): 14 s (bands at 4 k-points) and 42 s (bands at 60 k-points) on 4 vCPUs (Intel Xeon).", "r²SCAN+SOC single point with band energies (10 atoms, 36 k-points, with a search for the band edges over many further k-points): 4 s on one H100 GPU.", "Together these used 2.6 vCPU-hours and 4 s of an H100."]}}